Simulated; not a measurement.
{"material": "amorphous B₅₉Li₂₅Y₁₆ oxide", "family": "silicate glasses and oxynitrides", "design": {"base": "B", "second": "Y", "second_percent": 16, "third": "Li", "third_percent": 25, "fourth": null, "fourth_percent": 0, "nitrogen": 0}, "nominal_atomic_percent": {"B": 26.22, "Li": 11.11, "O": 55.56, "Y": 7.11}, "method": "One cell of this glass, which learned potentials quenched from the melt and DFT then relaxed. One cell's values scatter about the glass's. Springs kept the hot anions from pairing. So fast a quench leaves more disorder than a real glass has, and the composition may really crystallise or unmix. VASP then calculated the cells in r²SCAN+rVV10 at one k-point, without spin. A cell counts as relaxed if no force is over 0.15 eV/Å. A learned potential proposes how the ions follow a strain or a field, and directions in which it slides are pinned. That can leave one cell's modulus a fifth too high. The moduli are Voigt's averages, an upper bound. Neighbours are counted within 1.32 times the cation's usual distance to its three nearest anions, and their means are over the cations. The mean bond length averages each kind of bond's median. The formation energy is from the elements' crystals and molecules, whose runs had their own cutoff and k-meshes, with no correction. The electrons' responses are plain r²SCAN's. The spectrum is of independent electrons on a finer mesh, with the empty bands raised by HSE06's shift. Tauc's line is fitted where α is 30,000 to 200,000 per cm, and no gap is given where it ends well below the cells' lowest transitions. The index is at 633 nm, from ε∞ in a finite field, with that spectrum's dispersion.", "check_against_measurements": {"summary": "Against measurements on dense films and bulk glasses of oxides and oxynitrides, this method's mean error, and its root-mean-square error in a change, were: density 1% low and 5% (45 cases); Young's modulus 18% low and 21% (29 cases); index 1% high and 3% (34 cases); dielectric constant κ 3% low and 37% (76 cases); Tauc gap 13% low and 23% (31 cases, and 1 with no value). Over amorphous materials of all sorts, they were 1% high and 2% for 50 bond lengths, and 1% high and 13% for 53 coordination numbers. No formation energy or thermal conductivity was compared.", "properties": {"density": {"bar": "met", "least_change_taken_as_resolved": "12%"}, "Young's modulus": {"bar": "missed, with an error in a change of 21% (23% among films), against a bar of 11% and 64% for predicting no change", "least_change_taken_as_resolved": "26%"}, "refractive index": {"bar": "missed, with an error in a change of 4.1% among films, against a bar of 3.5% and 19% for predicting no change", "least_change_taken_as_resolved": "7%"}, "dielectric constant κ": {"bar": "missed, with an error in a change of 37% (45% among films), against a bar of 15% and 90% for predicting no change", "least_change_taken_as_resolved": "57%"}, "Tauc gap": {"bar": "missed, with an error in a change of 23%, against a bar of 9% and 39% for predicting no change", "least_change_taken_as_resolved": "26%"}, "mean bond length": {"bar": "missed, with an error in a change of 2.7% among films, against a bar of 2% and 22% for predicting no change", "least_change_taken_as_resolved": "4%"}, "mean coordination number": {"bar": "missed, with an error in a change of 13% (15% among films), against a bar of 10% and 69% for predicting no change", "least_change_taken_as_resolved": "17%"}}}, "atoms_in_the_cell": {"B": 26, "Li": 11, "O": 55, "Y": 7}, "density_g_per_cm3": 2.893, "youngs_modulus_gpa": 59.987, "mean_coordination": 3.955, "mean_bond_length_angstrom": 1.793, "formation_energy_ev_per_atom": -2.785, "static_dielectric_constant": 9.823, "refractive_index": 1.646, "tauc_gap_ev": 6.848, "bulk_modulus_gpa": 46.108, "shear_modulus_gpa": 23.375, "electronic_dielectric_constant": 2.667, "hse06_gap_between_levels_at_gamma_ev": 6.438, "failures": [], "structure_from_the_learned_potential": {"cubic_cell_side_angstrom": 10.204, "positions_angstrom": {"B": [[0.677, 7.966, 5.215], [1.024, 6.521, 3.211], [6.865, 6.265, 1.585], [1.208, 9.955, 4.169], [8.94, 3.956, 4.551], [6.28, 0.354, 3.806], [4.054, 3.172, 0.705], [7.222, 4.179, 2.809], [2.235, 9.787, 7.831], [3.524, 3.269, 3.204], [3.571, 0.86, 10.101], [4.502, 6.999, 9.365], [2.926, 5.36, 0.004], [6.452, 7.528, 5.521], [8.535, 9.566, 0.426], [8.617, 9.98, 8.116], [2.666, 4.306, 6.056], [7.923, 4.575, 8.806], [0.386, 4.507, 6.202], [0.216, 8.431, 7.692], [9.581, 3.234, 0.154], [6.065, 2.171, 5.809], [6.568, 2.394, 1.426], [8.364, 7.016, 8.319], [6.81, 7.818, 9.94], [3.342, 5.76, 3.238]], "Li": [[7.977, 9.712, 5.811], [1.158, 2.589, 4.245], [5.531, 8.552, 7.75], [2.398, 8.52, 10.134], [0.547, 4.978, 1.494], [7.877, 5.856, 5.367], [5.544, 9.606, 1.039], [5.186, 8.123, 3.166], [2.605, 0.996, 2.325], [0.643, 0.379, 9.926], [0.231, 5.632, 8.923]], "O": [[5.335, 7.906, 10.001], [4.765, 0.334, 9.764], [9.713, 3.359, 1.494], [1.303, 8.991, 8.542], [7.307, 8.965, 0.54], [8.969, 4.323, 9.665], [7.243, 6.578, 0.308], [3.377, 9.264, 7.298], [3.985, 4.558, 3.405], [7.771, 7.813, 5.189], [9.378, 4.763, 5.602], [1.292, 6.975, 4.501], [5.511, 8.511, 5.71], [9.699, 7.338, 8.396], [6.849, 3.797, 8.6], [6.64, 3.34, 5.619], [4.758, 6.555, 8.134], [10.087, 6.746, 2.572], [3.984, 4.55, 0.303], [2.014, 5.692, 2.693], [1.994, 0.92, 7.648], [2.535, 0.194, 0.458], [7.515, 0.386, 7.678], [3.839, 6.949, 3.586], [3.369, 2.786, 1.928], [3.446, 2.288, 9.853], [6.959, 2.817, 2.713], [1.443, 4.174, 5.359], [5.337, 1.953, 6.992], [1.667, 4.907, 10.008], [6.732, 4.921, 1.813], [3.365, 5.44, 6.04], [6.692, 7.172, 2.56], [8.012, 5.721, 8.009], [7.457, 1.587, 0.803], [8.045, 4.68, 3.767], [2.423, 9.67, 4.716], [5.456, 10.011, 2.909], [3.267, 6.727, 10.02], [0.895, 7.832, 6.528], [7.662, 0.139, 3.82], [3.133, 3.288, 6.841], [3.152, 2.432, 4.195], [5.462, 2.751, 0.749], [9.336, 9.708, 1.514], [0.13, 9.041, 4.509], [9.051, 9.971, 9.438], [9.461, 2.769, 4.312], [5.76, 1.145, 4.878], [7.35, 7.919, 8.563], [0.918, 0.793, 3.372], [10.182, 2.244, 9.65], [0.594, 4.528, 7.507], [9.481, 9.421, 7.212], [6.089, 6.226, 5.687]], "Y": [[6.319, 1.667, 8.978], [5.388, 4.673, 6.974], [9.049, 1.518, 2.567], [3.469, 7.58, 5.707], [3.56, 1.103, 5.918], [8.458, 8.275, 3.084], [1.724, 2.987, 8.607]]}}, "structure_relaxed_by_dft": {"cubic_cell_side_angstrom": 10.22, "positions_angstrom": {"B": [[0.648, 7.992, 5.21], [1.006, 6.555, 3.188], [6.858, 6.256, 1.612], [1.18, 9.988, 4.183], [8.939, 3.954, 4.579], [6.282, 0.357, 3.819], [4.068, 3.158, 0.682], [7.199, 4.166, 2.829], [2.232, 9.801, 7.849], [3.515, 3.26, 3.19], [3.595, 0.836, 10.109], [4.534, 7.006, 9.41], [2.933, 5.365, 10.215], [6.478, 7.537, 5.507], [8.555, 9.627, 0.412], [8.611, 10.003, 8.09], [2.688, 4.328, 6.059], [7.941, 4.573, 8.847], [0.392, 4.522, 6.202], [0.215, 8.436, 7.706], [9.606, 3.246, 0.19], [6.085, 2.159, 5.824], [6.573, 2.378, 1.423], [8.379, 7.022, 8.351], [6.841, 7.816, 9.991], [3.322, 5.766, 3.24]], "Li": [[8.084, 9.749, 5.761], [1.159, 2.627, 4.243], [5.529, 8.561, 7.74], [2.375, 8.499, 10.162], [0.541, 5.024, 1.476], [7.962, 5.94, 5.263], [5.541, 9.591, 1.056], [5.191, 8.125, 3.232], [2.616, 0.989, 2.337], [0.614, 0.368, 10.029], [0.243, 5.629, 8.918]], "O": [[5.369, 7.901, 10.066], [4.796, 0.313, 9.77], [9.724, 3.392, 1.535], [1.293, 9.004, 8.557], [7.365, 8.954, 0.6], [8.99, 4.319, 9.7], [7.275, 6.569, 0.341], [3.382, 9.282, 7.32], [3.951, 4.557, 3.399], [7.78, 7.876, 5.129], [9.394, 4.789, 5.605], [1.258, 6.999, 4.488], [5.483, 8.474, 5.688], [9.72, 7.339, 8.405], [6.868, 3.787, 8.632], [6.68, 3.32, 5.63], [4.793, 6.562, 8.177], [10.091, 6.796, 2.535], [3.99, 4.537, 0.273], [1.999, 5.723, 2.675], [1.988, 0.92, 7.657], [2.559, 0.171, 0.461], [7.518, 0.391, 7.616], [3.823, 6.949, 3.617], [3.382, 2.773, 1.909], [3.466, 2.265, 9.845], [6.948, 2.802, 2.721], [1.46, 4.228, 5.351], [5.339, 1.961, 7.009], [1.667, 4.921, 10.02], [6.686, 4.915, 1.846], [3.406, 5.457, 6.059], [6.683, 7.17, 2.585], [8.016, 5.728, 8.061], [7.478, 1.579, 0.804], [8.052, 4.666, 3.766], [2.387, 9.684, 4.75], [5.459, 10.017, 2.922], [3.288, 6.733, 10.055], [0.891, 7.85, 6.525], [7.673, 0.166, 3.809], [3.121, 3.289, 6.84], [3.144, 2.416, 4.184], [5.473, 2.739, 0.74], [9.394, 9.796, 1.477], [0.093, 9.069, 4.508], [9.018, 10.033, 9.42], [9.477, 2.766, 4.361], [5.762, 1.129, 4.899], [7.374, 7.938, 8.611], [0.907, 0.813, 3.383], [0.005, 2.248, 9.722], [0.591, 4.503, 7.511], [9.488, 9.418, 7.214], [6.202, 6.218, 5.72]], "Y": [[6.339, 1.657, 8.971], [5.458, 4.707, 6.996], [9.061, 1.544, 2.591], [3.416, 7.606, 5.72], [3.559, 1.117, 5.935], [8.448, 8.329, 3.008], [1.727, 2.969, 8.618]]}}, "run_times": ["melt and quench on the learned potential PET-MAD-S 1.6 (with VASP's single points, to correct its pressure), 6 runs (99 atoms): 3,677 to 9,849 s each on 4 vCPUs (AMD EPYC, Intel Xeon).", "r²SCAN+rVV10 relaxation in VASP, 6 runs (99 atoms): 285 to 474 s each on 16 vCPUs (AMD EPYC, Intel Xeon).", "r²SCAN response to a field in VASP, 4 runs (99 atoms): 667 to 1,042 s each on 16 vCPUs (AMD EPYC, Intel Xeon).", "r²SCAN+rVV10 force constants in VASP, 4 runs (99 atoms): 358 to 979 s each on 16 vCPUs (AMD EPYC, Intel Xeon).", "r²SCAN+rVV10 elastic constants in VASP, 6 runs (99 atoms): 725 to 1,214 s each on 16 vCPUs (AMD EPYC, Intel Xeon).", "HSE06 levels in VASP, 4 runs (99 atoms): 133 to 229 s each on 16 vCPUs (AMD EPYC, Intel Xeon).", "r²SCAN optical spectrum in VASP, 4 runs (99 atoms): 317 to 560 s each on 16 vCPUs (AMD EPYC, Intel Xeon)."]}